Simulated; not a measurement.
{"formula": "Ag2BiO3", "space_group": "Pnn2", "property": "point defect", "of": {"defect": "O vacancy", "site": ["O", "4c", 0.1085, 0.7139, 0.5075]}, "method": {"name": "DD-RSH-CAM supercell at one k-point, with the atoms held where r²SCAN left them after a search in PBEsol, and corrected for its size", "program": "VASP 6.6.1, with our DFT code for the band gap and the permittivities, and pydefect 0.10.1 for the correction", "known_error": "Seven anion vacancies' levels were 0.2 eV from measured ones on average."}, "notes": ["In our tests on nine oxides of Zn, Cd or main-group metals, DD-RSH-CAM's gap was always wider than the measured one, by 0.7 eV on average. So this gap may be too wide, and levels may lie nearer one edge or both than is given.", "The remaining notes are on the crystal's structure and ground state.", "r²SCAN puts Cu's and Ag's filled d levels too high, so such a compound's gap is typically 0.8 to 1.5 eV too narrow, and can close."], "caution": "Some of these results are doubtful; see the notes after them.", "structure": {"cell": {"a": 6.041, "b": 6.302, "c": 9.595}, "sites": [["Ag", "4c", 0.0278, 0.2532, 0], ["Ag", "4c", 0.2467, 0.0011, 0.2569], ["Bi", "2a", 0, 0, 0.6459], ["Bi", "2b", 0, 0.5, 0.3554], ["O", "4c", 0.1085, 0.7139, 0.5075], ["O", "4c", 0.1738, 0.6844, 0.1968], ["O", "4c", 0.1969, 0.8214, 0.8186]], "relaxed_in": "r²SCAN", "starting_structure": "a measured one from the Crystallography Open Database"}, "values": {"host_band_gap_eV": 1.87, "stable_charges": null, "transition_levels": [{"charges": "0/-2", "above_valence_band_eV": null, "below_conduction_band_eV": null}]}, "ground_state": {"method": "r²SCAN", "program": "our DFT code", "energy_above_hull_meV_per_atom": 0, "magnetic_order": "none"}, "notes_on_the_results": {"notes": ["Charges from +2 to −2 were calculated, in a supercell of 96 atoms whose images lie 12.1 Å apart. There, at one mean-value k-point, away from Γ, VASP relaxed 16 defect structures with PBEsol, and then, with r²SCAN, the best at each charge that the defect held. A relaxation stops, often at its first step in the second functional, once it is predicted to gain under 4 meV more in the first or 8 meV in the second, and that gain is counted. One that runs out of steps may have up to 50 meV left. The size correction (after Kumagai and Oba) uses a static permittivity of 20 to 23 by axis. Of three sites it is on the one that is lowest at a charge of 0, by 0.29 and 0.76 eV in PBEsol. Its other charges were started only there, and on another site its levels may differ.", "VASP then ran DD-RSH-CAM on two of the defect's structures and on the perfect cell, with the atoms held. Those are the states that were stable in r²SCAN or might become so, and the hybrid hasn't tested any other charge. The valence-band top is the perfect cell's highest level, moved by r²SCAN's step from its k-point to the true top, and the gap of 1.9 eV is DD-RSH-CAM's by our DFT code. These values leave out spin–orbit coupling, which narrows the ground state's gap by 0.04 eV. DD-RSH-CAM's share of exact exchange falls from 100% at short range to 12% at long range, which is the inverse of the crystal's electronic permittivity, and is half way between at 0.4 Å.", "As the Fermi level rises through the gap, the defect's charge seems to go from 0 to −2. (0/−2) isn't settled: at a charge of −1, its hole might trap itself in so polar a crystal, and no distortion that would trap it was calculated. Whatever that state's energy, the charges 0 and −2 cross 1.28 eV above the valence-band top and 0.59 eV below the conduction-band bottom. The charge of 0 may not be stable at all, since the state at a charge of −1 may lie lower. No positive state was found to be stable in the gap.", "Counting from the valence-band top, the study from r²SCAN's energies, in HSE06's gap of 1.6 eV, has (0/−2) unsettled at 1.07 eV.", "At a charge of 0, its 2 nearest Bi (at first 2.09 to 2.33 Å away) move about 0.05 Å inwards, and its nearest Ag (at first 2.21 Å away) moves about 0.05 Å inwards. At a charge of −2, its 2 nearest Bi (at first 2.09 to 2.33 Å away) move about 0.1 Å inwards, and its nearest Ag (at first 2.21 Å away) moves about 0.05 Å inwards."]}, "run_times": {"this_property": ["Our DFT code, r²SCAN DFPT permittivity and Born charges with their ground state (24 atoms, 72 k-points, further k-points of its own for the field's response): 84 s on 16 vCPUs (AMD EPYC).", "Our DFT code, RPA@r²SCAN dielectric matrix at one q-point with its ground state (24 atoms, 2 k-points, 1,524 empty bands, 150 eV screening cutoff): 56 s on 16 vCPUs (AMD EPYC).", "Our DFT code, DD-RSH-CAM single point (24 atoms, 54 k-points): 5.7 min on 16 vCPUs (AMD EPYC).", "Our DFT code, DD-RSH-CAM's screened stand-in single point with band energies (24 atoms, 54 k-points, bands at 4 k-points): 8.8 min on 16 vCPUs (AMD EPYC).", "Our DFT code, r²SCAN single point (24 atoms, 24 k-points): 17 s on 4 vCPUs (AMD EPYC).", "Our DFT code, HSE06 single point with band energies (24 atoms, 54 k-points, bands at 4 k-points): 5.7 min on 16 vCPUs (AMD EPYC).", "Our DFT code, r²SCAN single point with band energies (24 atoms, 75 k-points, bands at 4 k-points): 41 s on 4 vCPUs (AMD EPYC).", "Our DFT code, r²SCAN DFPT Γ-point phonons, permittivity and Born charges with their ground state (24 atoms, 72 k-points, further k-points of its own for the field's response): 3.7 min on 16 vCPUs (AMD EPYC).", "pydefect, finite-size charge corrections, 13 runs: 2 to 4 s each on 4 vCPUs, summing to 33 s.", "Its runs, timed or not, include those on the perfect crystal, and the semilocal search for the defect's structures."]}}